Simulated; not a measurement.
{"formula": "ZrTiAl2", "space_group": "P4/mmm", "property": "Bader charges", "method": {"name": "r²SCAN, with Bader's analysis of the density", "program": "our DFT code", "known_error": "In our tests on over 100 crystals, our DFT code's and VASP's mean charges of an element differed by 0.01 e in the median, and by about 0.3 e at most, in perchlorates, where our DFT code's match a calculation with all the electrons."}, "notes": ["A Bader charge is not an oxidation state: in a salt it's usually smaller, and in an alloy it also counts how the atoms share the space.", "Our own script averages the atoms' charges, and gives any maximum of the density on a bond between two like atoms of a non-metal or metalloid to those atoms.", "Electrons between the atoms, as in an electride, count as an atom's unless the density has a maximum there.", "The remaining notes are on the crystal's structure and ground state.", "r²SCAN can give a metal moments that are too large, or that the real one lacks, and can choose the wrong order."], "caution": "The crystal's structure or ground state is in some doubt; see the notes after the results.", "values": {"mean_charges_e": {"Zr": 0.72, "Ti": 0.81, "Al": -0.77}, "mean_basin_volumes_Å3": {"Zr": 17.3, "Ti": 13.4, "Al": 20.2}}, "structure": {"cell": {"a": 4.113, "c": 4.205}, "sites": [["Zr", "1a", 0, 0, 0], ["Ti", "1c", 0.5, 0.5, 0], ["Al", "2e", 0, 0.5, 0.5]], "relaxed_in": "r²SCAN", "starting_structure": "a calculated one from the Alexandria database"}, "ground_state": {"method": "r²SCAN", "program": "our DFT code", "energy_above_hull_meV_per_atom": 30, "magnetic_order": "antiferromagnetic"}, "notes_on_the_results": {"notes": ["The remaining notes are on the crystal's structure and ground state.", "In its magnetic order, a distortion strains the crystal by up to 0.2%, which is averaged out in the structure that is given."]}, "run_times": {"this_property": ["Our DFT code, r²SCAN single point with Bader charges (8 atoms, 576 k-points, spin-polarised): 34 s on 16 vCPUs (AMD EPYC)."]}}